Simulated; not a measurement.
{"material": "amorphous Ho₀.₇Hf₀.₃O₁.₆₅ on 4H-SiC", "family": "amorphous insulators on GaN and silicon carbide", "design": {"channel": "4H-SiC", "host": "Ho", "guest": "Hf", "share": 0.3, "nitrogen": 0}, "what": "one periodic stack of amorphous Ho₀.₇Hf₀.₃O₁.₆₅ and 4H-SiC(0001), with two interfaces", "formula": "Hf10Ho24C120H24O68Si120", "method": "Quenched from the melt with the learned potential PET-MAD, and partly relaxed in r²SCAN (our DFT code) with the channel's inner planes held. The barriers use this stack's line-up, HSE06 edges for the channel, and dielectric-dependent PBE0 edges for the vibrating glass. The channel is two mirrored halves, whose backs are capped with hydrogen and face each other across a gap.", "check_against_measurements": {"summary": "Barriers for holes were compared with 18 photoemission values from three groups, mostly of simple oxides on GaN. A change of insulator within one group's values was 0.63 eV off, against 1.03 eV for predicting no change, but among the metal oxides alone it was hardly better than predicting no change. Barriers for electrons failed the same check (1.6 eV off, no better than no change), and oxynitrides, the interface's own dipole and the other properties are unchecked.", "properties": {"barrier for holes": {"bar": "missed, with an error in a change of 0.63 eV, where 0.5 was allowed and predicting no change gives 1.03", "least_change_taken_as_resolved": "0.65 eV"}}, "failed": {"barrier for electrons": "an error in a change of 1.63 eV, against a bar of 0.50 and 1.60 for predicting no change"}}, "known_limit": "Against 12 measured cases on GaN and SiC, ten of this method's conduction edges were within about 0.8 eV, as often high as low. MgO's was about 3 eV too low, and that of an oxide of Al and Ti 1.5 eV too high. So a change in the barrier for electrons between insulators was no better than predicting none. Where our DFT code holds a lanthanide's 4f shell in the core, it uses pslibrary's PAW files with an added f projector. That projector was set by agreement with VASP, so a repeat in VASP isn't wholly independent.", "caveats": ["The learned potential treated Ho as Y. DFT has Ho with its 4f shell in the core, so the edges leave out any 4f levels.", "By our own rule, a cell is partly crystallised if its cations' strongest Bragg peak is over half a perfect crystal's. Glassy ones have 0.15 to 0.4 of it, and some lie between.", "The hybrid's gaps of these glasses can miss those of real films by about 2 eV either way. Silica's is 9.9 eV against a measured 8.9 (Afanas'ev and Stesmans, 2000), and MgO's barriers on GaN are 2.3 eV for holes and 0.1 for electrons, against a measured 1.2 and 2.8 (Supardan and colleagues, 2019)."], "quench_ps": 13.8, "partly_crystallised": false, "strongest_bragg_peak_of_the_cations": 0.47, "barriers_ev": {"electrons": -0.11, "holes": 2.782}, "r2scan_gap_at_one_k_point_ev": 1.785, "largest_force_left_ev_angstrom": 0.105, "structure_from_learned_potential": {"lattice_angstrom": [[9.228, 5.328, 0.0], [-9.228, 5.328, 0.0], [0.0, 0.0, 44.629]], "sites_fractional": [["Si", 0.003, 0.5086, 0.6137], ["Si", 0.1767, 0.8379, 0.6155], ["Si", 0.999, 0.0012, 0.616], ["Si", 0.1601, 0.334, 0.6145], ["Si", 0.3342, 0.6662, 0.6146], ["Si", 0.3334, 0.1729, 0.6162], ["Si", 0.4945, 0.4997, 0.6133], ["Si", 0.6658, 0.8339, 0.6141], ["Si", 0.5039, 0.0077, 0.6146], ["Si", 0.6745, 0.3394, 0.6137], ["Si", 0.8326, 0.6662, 0.6141], ["Si", 0.8333, 0.1679, 0.6141], ["C", 0.1717, 0.6717, 0.5998], ["C", 0.3365, 0.0068, 0.6011], ["C", 0.1651, 0.1676, 0.6012], ["C", 0.3293, 0.4991, 0.5995], ["C", 0.5007, 0.8369, 0.6008], ["C", 0.5017, 0.3354, 0.6007], ["C", 0.6654, 0.6672, 0.6003], ["C", 0.8335, 0.0006, 0.6004], ["C", 0.6691, 0.1695, 0.5998], ["C", 0.8359, 0.505, 0.5989], ["C", 0.0037, 0.8352, 0.6021], ["C", 0.9968, 0.3361, 0.6], ["Si", 0.1677, 0.6677, 0.5578], ["Si", 0.3337, 0.0013, 0.5582], ["Si", 0.1664, 0.1665, 0.5584], ["Si", 0.3322, 0.4997, 0.5576], ["Si", 0.5, 0.8341, 0.5581], ["Si", 0.5, 0.3333, 0.5581], ["Si", 0.6664, 0.6667, 0.5578], ["Si", 0.8335, 0.0002, 0.5579], ["Si", 0.667, 0.1669, 0.5576], ["Si", 0.8337, 0.5009, 0.5573], ["Si", 0.0011, 0.8338, 0.5586], ["Si", 0.9993, 0.3337, 0.5578], ["C", 0.1667, 0.5, 0.5436], ["C", 0.3333, 0.8333, 0.5436], ["C", 0.1667, 1.0, 0.5436], ["C", 0.3333, 0.3333, 0.5436], ["C", 0.5, 0.6667, 0.5436], ["C", 0.5, 0.1667, 0.5436], ["C", 0.6667, 0.5, 0.5436], ["C", 0.8333, 0.8333, 0.5436], ["C", 0.6667, 1.0, 0.5436], ["C", 0.8333, 0.3333, 0.5436], ["C", 0.0, 0.6667, 0.5436], ["C", 0.0, 0.1667, 0.5436], ["Si", 0.1667, 0.5, 0.5012], ["Si", 0.3333, 0.8333, 0.5012], ["Si", 0.1667, 1.0, 0.5012], ["Si", 0.3333, 0.3333, 0.5012], ["Si", 0.5, 0.6667, 0.5012], ["Si", 0.5, 0.1667, 0.5012], ["Si", 0.6667, 0.5, 0.5012], ["Si", 0.8333, 0.8333, 0.5012], ["Si", 0.6667, 1.0, 0.5012], ["Si", 0.8333, 0.3333, 0.5012], ["Si", 0.0, 0.6667, 0.5012], ["Si", 0.0, 0.1667, 0.5012], ["C", 0.1667, 0.6667, 0.4871], ["C", 0.3333, 0.0, 0.4871], ["C", 0.1667, 0.1667, 0.4871], ["C", 0.3333, 0.5, 0.4871], ["C", 0.5, 0.8333, 0.4871], ["C", 0.5, 0.3333, 0.4871], ["C", 0.6667, 0.6667, 0.4871], ["C", 0.8333, 0.0, 0.4871], ["C", 0.6667, 0.1667, 0.4871], ["C", 0.8333, 0.5, 0.4871], ["C", 0.0, 0.8333, 0.4871], ["C", 0.0, 0.3333, 0.4871], ["Si", 0.1667, 0.6667, 0.4448], ["Si", 0.3333, 0.0, 0.4448], ["Si", 0.1667, 0.1667, 0.4448], ["Si", 0.3333, 0.5, 0.4448], ["Si", 0.5, 0.8333, 0.4448], ["Si", 0.5, 0.3333, 0.4448], ["Si", 0.6667, 0.6667, 0.4448], ["Si", 0.8333, 0.0, 0.4448], ["Si", 0.6667, 0.1667, 0.4448], ["Si", 0.8333, 0.5, 0.4448], ["Si", 0.0, 0.8333, 0.4448], ["Si", 0.0, 0.3333, 0.4448], ["C", 1.0, 0.5, 0.4308], ["C", 0.1667, 0.8333, 0.4308], ["C", 0.0, 0.0, 0.4308], ["C", 0.1667, 0.3333, 0.4308], ["C", 0.3333, 0.6667, 0.4308], ["C", 0.3333, 0.1667, 0.4308], ["C", 0.5, 0.5, 0.4308], ["C", 0.6667, 0.8333, 0.4308], ["C", 0.5, 1.0, 0.4308], ["C", 0.6667, 0.3333, 0.4308], ["C", 0.8333, 0.6667, 0.4308], ["C", 0.8333, 0.1667, 0.4308], ["Si", 1.0, 0.5, 0.3884], ["Si", 0.1667, 0.8333, 0.3884], ["Si", 0.0, 0.0, 0.3884], ["Si", 0.1667, 0.3333, 0.3884], ["Si", 0.3333, 0.6667, 0.3884], ["Si", 0.3333, 0.1667, 0.3884], ["Si", 0.5, 0.5, 0.3884], ["Si", 0.6667, 0.8333, 0.3884], ["Si", 0.5, 1.0, 0.3884], ["Si", 0.6667, 0.3333, 0.3884], ["Si", 0.8333, 0.6667, 0.3884], ["Si", 0.8333, 0.1667, 0.3884], ["C", 0.1667, 0.6667, 0.3742], ["C", 0.3333, 0.0, 0.3742], ["C", 0.1667, 0.1667, 0.3742], ["C", 0.3333, 0.5, 0.3742], ["C", 0.5, 0.8333, 0.3742], ["C", 0.5, 0.3333, 0.3742], ["C", 0.6667, 0.6667, 0.3742], ["C", 0.8333, 0.0, 0.3742], ["C", 0.6667, 0.1667, 0.3742], ["C", 0.8333, 0.5, 0.3742], ["C", 0.0, 0.8333, 0.3742], ["C", 0.0, 0.3333, 0.3742], ["H", 0.1667, 0.6667, 0.3503], ["H", 0.3333, 0.0, 0.3503], ["H", 0.1667, 0.1667, 0.3503], ["H", 0.3333, 0.5, 0.3503], ["H", 0.5, 0.8333, 0.3503], ["H", 0.5, 0.3333, 0.3503], ["H", 0.6667, 0.6667, 0.3503], ["H", 0.8333, 0.0, 0.3503], ["H", 0.6667, 0.1667, 0.3503], ["H", 0.8333, 0.5, 0.3503], ["H", 0.0, 0.8333, 0.3503], ["H", 0.0, 0.3333, 0.3503], ["Si", 0.0019, 0.5074, 0.999], ["Si", 0.1673, 0.8355, 0.0001], ["Si", 0.9964, 0.9973, 0.9997], ["Si", 0.1622, 0.3322, 0.998], ["Si", 0.335, 0.6712, 0.9987], ["Si", 0.3274, 0.1651, 0.9995], ["Si", 0.4997, 0.4947, 0.9975], ["Si", 0.6629, 0.8314, 0.0008], ["Si", 0.5009, 0.0061, 0.0013], ["Si", 0.6757, 0.335, 0.9991], ["Si", 0.8292, 0.6648, 0.9999], ["Si", 0.8314, 0.1627, 0.0011], ["C", 0.1692, 0.6697, 0.0137], ["C", 0.3314, 0.002, 0.0144], ["C", 0.1631, 0.1669, 0.0136], ["C", 0.3327, 0.5, 0.0114], ["C", 0.4983, 0.8358, 0.0143], ["C", 0.5011, 0.33, 0.0123], ["C", 0.6617, 0.6632, 0.0138], ["C", 0.8318, 0.9969, 0.0146], ["C", 0.6684, 0.168, 0.0149], ["C", 0.8348, 0.5019, 0.0143], ["C", 0.9992, 0.8329, 0.0137], ["C", 0.9988, 0.3356, 0.013], ["Si", 0.1672, 0.6671, 0.0562], ["Si", 0.3328, 0.0005, 0.0565], ["Si", 0.166, 0.1668, 0.0561], ["Si", 0.3333, 0.5001, 0.0553], ["Si", 0.4994, 0.8335, 0.0565], ["Si", 0.5005, 0.333, 0.0556], ["Si", 0.6654, 0.6655, 0.0561], ["Si", 0.8333, 0.9993, 0.0566], ["Si", 0.6671, 0.1672, 0.0567], ["Si", 0.8335, 0.5001, 0.0563], ["Si", 0.9999, 0.8333, 0.0562], ["Si", 0.0001, 0.3341, 0.0558], ["C", 0.1667, 0.5, 0.0704], ["C", 0.3333, 0.8333, 0.0704], ["C", 0.1667, 1.0, 0.0704], ["C", 0.3333, 0.3333, 0.0704], ["C", 0.5, 0.6667, 0.0704], ["C", 0.5, 0.1667, 0.0704], ["C", 0.6667, 0.5, 0.0704], ["C", 0.8333, 0.8333, 0.0704], ["C", 0.6667, 1.0, 0.0704], ["C", 0.8333, 0.3333, 0.0704], ["C", 0.0, 0.6667, 0.0704], ["C", 0.0, 0.1667, 0.0704], ["Si", 0.1667, 0.5, 0.1128], ["Si", 0.3333, 0.8333, 0.1128], ["Si", 0.1667, 1.0, 0.1128], ["Si", 0.3333, 0.3333, 0.1128], ["Si", 0.5, 0.6667, 0.1128], ["Si", 0.5, 0.1667, 0.1128], ["Si", 0.6667, 0.5, 0.1128], ["Si", 0.8333, 0.8333, 0.1128], ["Si", 0.6667, 1.0, 0.1128], ["Si", 0.8333, 0.3333, 0.1128], ["Si", 0.0, 0.6667, 0.1128], ["Si", 0.0, 0.1667, 0.1128], ["C", 0.1667, 0.6667, 0.127], ["C", 0.3333, 0.0, 0.127], ["C", 0.1667, 0.1667, 0.127], ["C", 0.3333, 0.5, 0.127], ["C", 0.5, 0.8333, 0.127], ["C", 0.5, 0.3333, 0.127], ["C", 0.6667, 0.6667, 0.127], ["C", 0.8333, 0.0, 0.127], ["C", 0.6667, 0.1667, 0.127], ["C", 0.8333, 0.5, 0.127], ["C", 0.0, 0.8333, 0.127], ["C", 0.0, 0.3333, 0.127], ["Si", 0.1667, 0.6667, 0.1693], ["Si", 0.3333, 0.0, 0.1693], ["Si", 0.1667, 0.1667, 0.1693], ["Si", 0.3333, 0.5, 0.1693], ["Si", 0.5, 0.8333, 0.1693], ["Si", 0.5, 0.3333, 0.1693], ["Si", 0.6667, 0.6667, 0.1693], ["Si", 0.8333, 0.0, 0.1693], ["Si", 0.6667, 0.1667, 0.1693], ["Si", 0.8333, 0.5, 0.1693], ["Si", 0.0, 0.8333, 0.1693], ["Si", 0.0, 0.3333, 0.1693], ["C", 1.0, 0.5, 0.1832], ["C", 0.1667, 0.8333, 0.1832], ["C", 0.0, 0.0, 0.1832], ["C", 0.1667, 0.3333, 0.1832], ["C", 0.3333, 0.6667, 0.1832], ["C", 0.3333, 0.1667, 0.1832], ["C", 0.5, 0.5, 0.1832], ["C", 0.6667, 0.8333, 0.1832], ["C", 0.5, 1.0, 0.1832], ["C", 0.6667, 0.3333, 0.1832], ["C", 0.8333, 0.6667, 0.1832], ["C", 0.8333, 0.1667, 0.1832], ["Si", 1.0, 0.5, 0.2257], ["Si", 0.1667, 0.8333, 0.2257], ["Si", 0.0, 0.0, 0.2257], ["Si", 0.1667, 0.3333, 0.2257], ["Si", 0.3333, 0.6667, 0.2257], ["Si", 0.3333, 0.1667, 0.2257], ["Si", 0.5, 0.5, 0.2257], ["Si", 0.6667, 0.8333, 0.2257], ["Si", 0.5, 1.0, 0.2257], ["Si", 0.6667, 0.3333, 0.2257], ["Si", 0.8333, 0.6667, 0.2257], ["Si", 0.8333, 0.1667, 0.2257], ["C", 0.1667, 0.6667, 0.2398], ["C", 0.3333, 0.0, 0.2398], ["C", 0.1667, 0.1667, 0.2398], ["C", 0.3333, 0.5, 0.2398], ["C", 0.5, 0.8333, 0.2398], ["C", 0.5, 0.3333, 0.2398], ["C", 0.6667, 0.6667, 0.2398], ["C", 0.8333, 0.0, 0.2398], ["C", 0.6667, 0.1667, 0.2398], ["C", 0.8333, 0.5, 0.2398], ["C", 0.0, 0.8333, 0.2398], ["C", 0.0, 0.3333, 0.2398], ["H", 0.1667, 0.6667, 0.2638], ["H", 0.3333, 0.0, 0.2638], ["H", 0.1667, 0.1667, 0.2638], ["H", 0.3333, 0.5, 0.2638], ["H", 0.5, 0.8333, 0.2638], ["H", 0.5, 0.3333, 0.2638], ["H", 0.6667, 0.6667, 0.2638], ["H", 0.8333, 0.0, 0.2638], ["H", 0.6667, 0.1667, 0.2638], ["H", 0.8333, 0.5, 0.2638], ["H", 0.0, 0.8333, 0.2638], ["H", 0.0, 0.3333, 0.2638], ["Hf", 0.0612, 0.0152, 0.8116], ["O", 0.8249, 0.6608, 0.6512], ["O", 0.8261, 0.6269, 0.7722], ["Ho", 0.2871, 0.8649, 0.8118], ["O", 0.5113, 0.8599, 0.9102], ["O", 0.5408, 0.6834, 0.7892], ["Ho", 0.6335, 0.8898, 0.8146], ["Ho", 0.4023, 0.8346, 0.681], ["O", 0.3571, 0.5377, 0.8912], ["Ho", 0.9274, 0.3655, 0.6827], ["O", 0.6962, 0.3328, 0.9625], ["O", 0.974, 0.4287, 0.8847], ["O", 0.4981, 0.4803, 0.9605], ["O", 0.1993, 0.7859, 0.9031], ["O", 0.6056, 0.3856, 0.8909], ["O", 0.0376, 0.0512, 0.7675], ["O", 0.2427, 0.2235, 0.726], ["O", 0.5439, 0.399, 0.7881], ["O", 0.1454, 0.4277, 0.7107], ["O", 0.5329, 0.4078, 0.7017], ["Ho", 0.9812, 0.7557, 0.9311], ["O", 0.1333, 0.6312, 0.8314], ["O", 0.696, 0.3438, 0.6497], ["O", 0.3483, 0.6934, 0.9611], ["O", 0.6134, 0.6104, 0.8471], ["Hf", 0.2542, 0.0599, 0.7443], ["Ho", 0.2988, 0.3508, 0.6826], ["Ho", 0.8201, 0.7952, 0.8684], ["O", 0.7192, 0.9358, 0.7626], ["Ho", 0.4321, 0.4129, 0.8705], ["O", 0.3564, 0.7198, 0.7276], ["Ho", 0.5106, 0.2579, 0.9339], ["O", 0.4958, 0.0211, 0.9647], ["O", 0.6665, 0.8307, 0.6516], ["Hf", 0.6682, 0.5947, 0.8047], ["O", 0.8863, 0.6439, 0.8864], ["Hf", 0.5619, 0.0296, 0.8752], ["O", 0.0442, 0.9598, 0.9055], ["Hf", 0.136, 0.1544, 0.9334], ["O", 0.0084, 0.5223, 0.9625], ["O", 0.5258, 0.9993, 0.791], ["Hf", 0.1453, 0.5945, 0.7372], ["O", 0.3426, 0.6677, 0.6511], ["Hf", 0.3572, 0.8674, 0.9366], ["O", 0.1993, 0.8443, 0.6527], ["Ho", 0.2343, 0.6424, 0.8728], ["Ho", 0.8816, 0.8373, 0.7487], ["O", 0.7279, 0.1636, 0.9046], ["O", 0.8257, 0.1492, 0.9647], ["O", 0.6137, 0.9033, 0.7063], ["O", 0.3377, 0.19, 0.6533], ["Hf", 0.8183, 0.9942, 0.6797], ["Ho", 0.5102, 0.6524, 0.9316], ["O", 0.4293, 0.0512, 0.908], ["Ho", 0.6702, 0.4322, 0.7425], ["O", 0.8427, 0.8483, 0.8133], ["O", 0.1777, 0.8403, 0.9629], ["Hf", 0.5489, 0.7588, 0.7458], ["Ho", 0.5789, 0.2207, 0.8098], ["O", 0.8249, 0.6625, 0.9641], ["O", 0.779, 0.4943, 0.828], ["O", 0.9976, 0.5921, 0.71], ["O", 0.3011, 0.2268, 0.9017], ["O", 0.0959, 0.8899, 0.7258], ["O", 0.0698, 0.1694, 0.8363], ["O", 0.652, 0.8298, 0.9646], ["Ho", 0.6495, 0.6324, 0.6804], ["O", 0.8322, 0.1586, 0.6516], ["O", 0.0065, 0.5266, 0.6495], ["O", 0.994, 0.995, 0.9624], ["O", 0.7365, 0.9755, 0.8607], ["O", 0.3101, 0.1624, 0.9622], ["O", 0.7313, 0.2975, 0.7723], ["O", 0.4328, 0.0712, 0.725], ["O", 0.8852, 0.1469, 0.7132], ["Ho", 0.76, 0.9836, 0.9283], ["O", 0.2653, 0.0509, 0.7897], ["Ho", 0.2369, 0.0036, 0.88], ["O", 0.9853, 0.1815, 0.9112], ["O", 0.5084, 0.0213, 0.6518], ["Ho", 0.9693, 0.5395, 0.7969], ["O", 0.6381, 0.6494, 0.7328], ["O", 0.4349, 0.8362, 0.8472], ["O", 0.4792, 0.4997, 0.6499], ["Hf", 0.797, 0.4449, 0.8706], ["Ho", 0.6633, 0.1071, 0.7425], ["O", 0.9826, 0.9936, 0.653], ["Ho", 0.9162, 0.2032, 0.8656], ["O", 0.1516, 0.7211, 0.7725], ["Ho", 0.916, 0.3339, 0.9352], ["O", 0.7253, 0.2258, 0.8473], ["O", 0.7223, 0.2922, 0.7113], ["O", 0.1439, 0.33, 0.6506], ["O", 0.1143, 0.9015, 0.8388], ["O", 0.4297, 0.0846, 0.8482], ["Ho", 0.5304, 0.2162, 0.6807], ["O", 0.8477, 0.838, 0.7001], ["Ho", 0.0155, 0.778, 0.6811], ["Ho", 0.0637, 0.2516, 0.7442], ["O", 0.1466, 0.3165, 0.961], ["O", 0.7237, 0.7732, 0.9102], ["O", 0.0551, 0.4306, 0.7674]]}, "structure_after_r2scan": {"lattice_angstrom": [[9.228, 5.328, 0.0], [-9.228, 5.328, 0.0], [0.0, 0.0, 44.629]], "sites_fractional": [["Si", 0.0004, 0.5052, 0.6145], ["Si", 0.1738, 0.8354, 0.6155], ["Si", 1.0, 0.0002, 0.615], ["Si", 0.1604, 0.3325, 0.6151], ["Si", 0.3332, 0.6652, 0.6152], ["Si", 0.3342, 0.1695, 0.6155], ["Si", 0.4932, 0.4965, 0.6135], ["Si", 0.6656, 0.8304, 0.6139], ["Si", 0.5021, 0.0025, 0.6146], ["Si", 0.6716, 0.3364, 0.6133], ["Si", 0.8319, 0.6635, 0.6133], ["Si", 0.8312, 0.1632, 0.6146], ["C", 0.169, 0.6683, 0.6004], ["C", 0.3354, 0.0031, 0.601], ["C", 0.1663, 0.1673, 0.6012], ["C", 0.3287, 0.498, 0.6001], ["C", 0.5003, 0.8338, 0.6009], ["C", 0.5006, 0.3335, 0.6003], ["C", 0.6641, 0.6639, 0.6003], ["C", 0.8326, 0.998, 0.6003], ["C", 0.6676, 0.1663, 0.6001], ["C", 0.8351, 0.5019, 0.5989], ["C", 0.0024, 0.8333, 0.6016], ["C", 0.9959, 0.3336, 0.601], ["Si", 0.1671, 0.6669, 0.5581], ["Si", 0.3336, 0.0006, 0.5582], ["Si", 0.1668, 0.1668, 0.5583], ["Si", 0.332, 0.4994, 0.5579], ["Si", 0.5, 0.8335, 0.5581], ["Si", 0.4998, 0.3331, 0.5579], ["Si", 0.666, 0.6659, 0.5577], ["Si", 0.8331, 0.9997, 0.5578], ["Si", 0.6669, 0.1663, 0.5578], ["Si", 0.8339, 0.5003, 0.5573], ["Si", 0.0009, 0.8333, 0.5583], ["Si", 0.999, 0.3334, 0.5581], ["C", 0.1667, 0.5, 0.5436], ["C", 0.3333, 0.8333, 0.5436], ["C", 0.1667, 1.0, 0.5436], ["C", 0.3333, 0.3333, 0.5436], ["C", 0.5, 0.6667, 0.5436], ["C", 0.5, 0.1667, 0.5436], ["C", 0.6667, 0.5, 0.5436], ["C", 0.8333, 0.8333, 0.5436], ["C", 0.6667, 1.0, 0.5436], ["C", 0.8333, 0.3333, 0.5436], ["C", 0.0, 0.6667, 0.5436], ["C", 0.0, 0.1667, 0.5436], ["Si", 0.1667, 0.5, 0.5012], ["Si", 0.3333, 0.8333, 0.5012], ["Si", 0.1667, 1.0, 0.5012], ["Si", 0.3333, 0.3333, 0.5012], ["Si", 0.5, 0.6667, 0.5012], ["Si", 0.5, 0.1667, 0.5012], ["Si", 0.6667, 0.5, 0.5012], ["Si", 0.8333, 0.8333, 0.5012], ["Si", 0.6667, 1.0, 0.5012], ["Si", 0.8333, 0.3333, 0.5012], ["Si", 0.0, 0.6667, 0.5012], ["Si", 0.0, 0.1667, 0.5012], ["C", 0.1667, 0.6667, 0.4871], ["C", 0.3333, 0.0, 0.4871], ["C", 0.1667, 0.1667, 0.4871], ["C", 0.3333, 0.5, 0.4871], ["C", 0.5, 0.8333, 0.4871], ["C", 0.5, 0.3333, 0.4871], ["C", 0.6667, 0.6667, 0.4871], ["C", 0.8333, 0.0, 0.4871], ["C", 0.6667, 0.1667, 0.4871], ["C", 0.8333, 0.5, 0.4871], ["C", 0.0, 0.8333, 0.4871], ["C", 0.0, 0.3333, 0.4871], ["Si", 0.1667, 0.6667, 0.4448], ["Si", 0.3333, 0.0, 0.4448], ["Si", 0.1667, 0.1667, 0.4448], ["Si", 0.3333, 0.5, 0.4448], ["Si", 0.5, 0.8333, 0.4448], ["Si", 0.5, 0.3333, 0.4448], ["Si", 0.6667, 0.6667, 0.4448], ["Si", 0.8333, 0.0, 0.4448], ["Si", 0.6667, 0.1667, 0.4448], ["Si", 0.8333, 0.5, 0.4448], ["Si", 0.0, 0.8333, 0.4448], ["Si", 0.0, 0.3333, 0.4448], ["C", 1.0, 0.5, 0.4308], ["C", 0.1667, 0.8333, 0.4308], ["C", 0.0, 0.0, 0.4308], ["C", 0.1667, 0.3333, 0.4308], ["C", 0.3333, 0.6667, 0.4308], ["C", 0.3333, 0.1667, 0.4308], ["C", 0.5, 0.5, 0.4308], ["C", 0.6667, 0.8333, 0.4308], ["C", 0.5, 1.0, 0.4308], ["C", 0.6667, 0.3333, 0.4308], ["C", 0.8333, 0.6667, 0.4308], ["C", 0.8333, 0.1667, 0.4308], ["Si", 1.0, 0.5, 0.3884], ["Si", 0.1667, 0.8333, 0.3884], ["Si", 0.0, 0.0, 0.3884], ["Si", 0.1667, 0.3333, 0.3884], ["Si", 0.3333, 0.6667, 0.3884], ["Si", 0.3333, 0.1667, 0.3884], ["Si", 0.5, 0.5, 0.3884], ["Si", 0.6667, 0.8333, 0.3884], ["Si", 0.5, 1.0, 0.3884], ["Si", 0.6667, 0.3333, 0.3884], ["Si", 0.8333, 0.6667, 0.3884], ["Si", 0.8333, 0.1667, 0.3884], ["C", 0.1667, 0.6667, 0.3742], ["C", 0.3333, 0.0, 0.3742], ["C", 0.1667, 0.1667, 0.3742], ["C", 0.3333, 0.5, 0.3742], ["C", 0.5, 0.8333, 0.3742], ["C", 0.5, 0.3333, 0.3742], ["C", 0.6667, 0.6667, 0.3742], ["C", 0.8333, 0.0, 0.3742], ["C", 0.6667, 0.1667, 0.3742], ["C", 0.8333, 0.5, 0.3742], ["C", 0.0, 0.8333, 0.3742], ["C", 0.0, 0.3333, 0.3742], ["H", 0.1667, 0.6667, 0.3503], ["H", 0.3333, 0.0, 0.3503], ["H", 0.1667, 0.1667, 0.3503], ["H", 0.3333, 0.5, 0.3503], ["H", 0.5, 0.8333, 0.3503], ["H", 0.5, 0.3333, 0.3503], ["H", 0.6667, 0.6667, 0.3503], ["H", 0.8333, 0.0, 0.3503], ["H", 0.6667, 0.1667, 0.3503], ["H", 0.8333, 0.5, 0.3503], ["H", 0.0, 0.8333, 0.3503], ["H", 0.0, 0.3333, 0.3503], ["Si", 0.0005, 0.5055, 0.9983], ["Si", 0.1691, 0.8342, 0.9997], ["Si", 0.998, 0.9984, 0.0005], ["Si", 0.1646, 0.3309, 0.998], ["Si", 0.3353, 0.6673, 0.9991], ["Si", 0.3318, 0.1658, 0.0005], ["Si", 0.5004, 0.4945, 0.9983], ["Si", 0.6625, 0.8298, 0.0007], ["Si", 0.501, 0.0042, 0.0007], ["Si", 0.6732, 0.335, 0.9995], ["Si", 0.8319, 0.6673, 0.9994], ["Si", 0.8308, 0.1624, 0.0003], ["C", 0.1686, 0.6672, 0.0132], ["C", 0.3328, 0.0006, 0.0142], ["C", 0.1656, 0.1669, 0.0137], ["C", 0.3328, 0.4982, 0.012], ["C", 0.4984, 0.8345, 0.014], ["C", 0.5015, 0.3306, 0.0134], ["C", 0.6639, 0.6638, 0.0138], ["C", 0.8315, 0.9968, 0.0143], ["C", 0.668, 0.1668, 0.0144], ["C", 0.8353, 0.5026, 0.0138], ["C", 0.0017, 0.8337, 0.0135], ["C", 0.9995, 0.3347, 0.0122], ["Si", 0.1669, 0.6665, 0.056], ["Si", 0.333, 0.0, 0.0565], ["Si", 0.1665, 0.167, 0.0562], ["Si", 0.333, 0.4995, 0.0555], ["Si", 0.4994, 0.8334, 0.0564], ["Si", 0.5005, 0.333, 0.056], ["Si", 0.666, 0.6656, 0.0561], ["Si", 0.8328, 0.9991, 0.0565], ["Si", 0.6669, 0.1666, 0.0565], ["Si", 0.8338, 0.5004, 0.056], ["Si", 0.0004, 0.8333, 0.0561], ["Si", 0.0001, 0.334, 0.0556], ["C", 0.1667, 0.5, 0.0704], ["C", 0.3333, 0.8333, 0.0704], ["C", 0.1667, 1.0, 0.0704], ["C", 0.3333, 0.3333, 0.0704], ["C", 0.5, 0.6667, 0.0704], ["C", 0.5, 0.1667, 0.0704], ["C", 0.6667, 0.5, 0.0704], ["C", 0.8333, 0.8333, 0.0704], ["C", 0.6667, 1.0, 0.0704], ["C", 0.8333, 0.3333, 0.0704], ["C", 0.0, 0.6667, 0.0704], ["C", 0.0, 0.1667, 0.0704], ["Si", 0.1667, 0.5, 0.1128], ["Si", 0.3333, 0.8333, 0.1128], ["Si", 0.1667, 1.0, 0.1128], ["Si", 0.3333, 0.3333, 0.1128], ["Si", 0.5, 0.6667, 0.1128], ["Si", 0.5, 0.1667, 0.1128], ["Si", 0.6667, 0.5, 0.1128], ["Si", 0.8333, 0.8333, 0.1128], ["Si", 0.6667, 1.0, 0.1128], ["Si", 0.8333, 0.3333, 0.1128], ["Si", 0.0, 0.6667, 0.1128], ["Si", 0.0, 0.1667, 0.1128], ["C", 0.1667, 0.6667, 0.127], ["C", 0.3333, 0.0, 0.127], ["C", 0.1667, 0.1667, 0.127], ["C", 0.3333, 0.5, 0.127], ["C", 0.5, 0.8333, 0.127], ["C", 0.5, 0.3333, 0.127], ["C", 0.6667, 0.6667, 0.127], ["C", 0.8333, 0.0, 0.127], ["C", 0.6667, 0.1667, 0.127], ["C", 0.8333, 0.5, 0.127], ["C", 0.0, 0.8333, 0.127], ["C", 0.0, 0.3333, 0.127], ["Si", 0.1667, 0.6667, 0.1693], ["Si", 0.3333, 0.0, 0.1693], ["Si", 0.1667, 0.1667, 0.1693], ["Si", 0.3333, 0.5, 0.1693], ["Si", 0.5, 0.8333, 0.1693], ["Si", 0.5, 0.3333, 0.1693], ["Si", 0.6667, 0.6667, 0.1693], ["Si", 0.8333, 0.0, 0.1693], ["Si", 0.6667, 0.1667, 0.1693], ["Si", 0.8333, 0.5, 0.1693], ["Si", 0.0, 0.8333, 0.1693], ["Si", 0.0, 0.3333, 0.1693], ["C", 1.0, 0.5, 0.1832], ["C", 0.1667, 0.8333, 0.1832], ["C", 0.0, 0.0, 0.1832], ["C", 0.1667, 0.3333, 0.1832], ["C", 0.3333, 0.6667, 0.1832], ["C", 0.3333, 0.1667, 0.1832], ["C", 0.5, 0.5, 0.1832], ["C", 0.6667, 0.8333, 0.1832], ["C", 0.5, 1.0, 0.1832], ["C", 0.6667, 0.3333, 0.1832], ["C", 0.8333, 0.6667, 0.1832], ["C", 0.8333, 0.1667, 0.1832], ["Si", 1.0, 0.5, 0.2257], ["Si", 0.1667, 0.8333, 0.2257], ["Si", 0.0, 0.0, 0.2257], ["Si", 0.1667, 0.3333, 0.2257], ["Si", 0.3333, 0.6667, 0.2257], ["Si", 0.3333, 0.1667, 0.2257], ["Si", 0.5, 0.5, 0.2257], ["Si", 0.6667, 0.8333, 0.2257], ["Si", 0.5, 1.0, 0.2257], ["Si", 0.6667, 0.3333, 0.2257], ["Si", 0.8333, 0.6667, 0.2257], ["Si", 0.8333, 0.1667, 0.2257], ["C", 0.1667, 0.6667, 0.2398], ["C", 0.3333, 0.0, 0.2398], ["C", 0.1667, 0.1667, 0.2398], ["C", 0.3333, 0.5, 0.2398], ["C", 0.5, 0.8333, 0.2398], ["C", 0.5, 0.3333, 0.2398], ["C", 0.6667, 0.6667, 0.2398], ["C", 0.8333, 0.0, 0.2398], ["C", 0.6667, 0.1667, 0.2398], ["C", 0.8333, 0.5, 0.2398], ["C", 0.0, 0.8333, 0.2398], ["C", 0.0, 0.3333, 0.2398], ["H", 0.1667, 0.6667, 0.2638], ["H", 0.3333, 0.0, 0.2638], ["H", 0.1667, 0.1667, 0.2638], ["H", 0.3333, 0.5, 0.2638], ["H", 0.5, 0.8333, 0.2638], ["H", 0.5, 0.3333, 0.2638], ["H", 0.6667, 0.6667, 0.2638], ["H", 0.8333, 0.0, 0.2638], ["H", 0.6667, 0.1667, 0.2638], ["H", 0.8333, 0.5, 0.2638], ["H", 0.0, 0.8333, 0.2638], ["H", 0.0, 0.3333, 0.2638], ["Hf", 0.066, 0.9797, 0.8107], ["O", 0.8257, 0.6543, 0.6504], ["O", 0.8401, 0.6012, 0.771], ["Ho", 0.3009, 0.8446, 0.8117], ["O", 0.4737, 0.8055, 0.9051], ["O", 0.5554, 0.6584, 0.7882], ["Ho", 0.6453, 0.8677, 0.8114], ["Ho", 0.4151, 0.8322, 0.6831], ["O", 0.3689, 0.5092, 0.8916], ["Ho", 0.9484, 0.3461, 0.6826], ["O", 0.6867, 0.3321, 0.9633], ["O", 0.9622, 0.3919, 0.8874], ["O", 0.4974, 0.4818, 0.9619], ["O", 0.2011, 0.7624, 0.9024], ["O", 0.615, 0.3557, 0.8913], ["O", 0.0432, 0.0187, 0.7662], ["O", 0.2426, 0.1854, 0.7234], ["O", 0.5601, 0.3733, 0.7864], ["O", 0.155, 0.3985, 0.7115], ["O", 0.5397, 0.3916, 0.7021], ["Ho", 0.9896, 0.7143, 0.9306], ["O", 0.1517, 0.6089, 0.8329], ["O", 0.6871, 0.3413, 0.6492], ["O", 0.3492, 0.6812, 0.9613], ["O", 0.6216, 0.5754, 0.8466], ["Hf", 0.2578, 0.0237, 0.7419], ["Ho", 0.3031, 0.33, 0.6818], ["Ho", 0.8109, 0.765, 0.8671], ["O", 0.7309, 0.9144, 0.7621], ["Ho", 0.4447, 0.386, 0.8713], ["O", 0.3654, 0.6885, 0.7273], ["Ho", 0.5149, 0.2233, 0.9338], ["O", 0.493, 0.014, 0.9636], ["O", 0.669, 0.8224, 0.6516], ["Hf", 0.6835, 0.5689, 0.8036], ["O", 0.8868, 0.6234, 0.8859], ["Hf", 0.5703, 0.9951, 0.8742], ["O", 0.0633, 0.9386, 0.9105], ["Hf", 0.156, 0.1389, 0.9337], ["O", 0.0062, 0.518, 0.961], ["O", 0.5365, 0.9777, 0.7897], ["Hf", 0.1556, 0.5631, 0.7382], ["O", 0.3417, 0.6697, 0.6517], ["Hf", 0.3575, 0.8486, 0.9364], ["O", 0.1907, 0.8378, 0.6526], ["Ho", 0.2792, 0.642, 0.8731], ["Ho", 0.8925, 0.8086, 0.7462], ["O", 0.7391, 0.0988, 0.9031], ["O", 0.8286, 0.1503, 0.9637], ["O", 0.6201, 0.8825, 0.7069], ["O", 0.3426, 0.1835, 0.6528], ["Hf", 0.8288, 0.978, 0.6785], ["Ho", 0.5157, 0.6433, 0.9315], ["O", 0.4401, 0.0268, 0.9062], ["Ho", 0.6879, 0.4097, 0.7418], ["O", 0.85, 0.8116, 0.8127], ["O", 0.1823, 0.8336, 0.9623], ["Hf", 0.5613, 0.7369, 0.7451], ["Ho", 0.5953, 0.1972, 0.8092], ["O", 0.8367, 0.6767, 0.9634], ["O", 0.7923, 0.4671, 0.8268], ["O", 0.9988, 0.5506, 0.7123], ["O", 0.315, 0.2002, 0.9012], ["O", 0.1009, 0.8489, 0.7245], ["O", 0.0678, 0.1254, 0.8368], ["O", 0.6506, 0.8253, 0.9641], ["Ho", 0.6523, 0.6173, 0.6799], ["O", 0.8301, 0.1485, 0.6522], ["O", 1.0, 0.5201, 0.6512], ["O", 0.9958, 0.0033, 0.9634], ["O", 0.7463, 0.9464, 0.8557], ["O", 0.3217, 0.1615, 0.9629], ["O", 0.7407, 0.2682, 0.7708], ["O", 0.4355, 0.0334, 0.7217], ["O", 0.8937, 0.1279, 0.7132], ["Ho", 0.8057, 0.9698, 0.9324], ["O", 0.2694, 0.0169, 0.7872], ["Ho", 0.2418, 0.9768, 0.8798], ["O", 0.0134, 0.1706, 0.9102], ["O", 0.5061, 0.0097, 0.6519], ["Ho", 0.9915, 0.5172, 0.7983], ["O", 0.6559, 0.6332, 0.7319], ["O", 0.4516, 0.8109, 0.8441], ["O", 0.4774, 0.4924, 0.6504], ["Hf", 0.8052, 0.4243, 0.8705], ["Ho", 0.6733, 0.0836, 0.7403], ["O", 0.989, 0.9996, 0.6518], ["Ho", 0.9168, 0.1715, 0.8664], ["O", 0.1656, 0.6925, 0.7733], ["Ho", 0.967, 0.3285, 0.9358], ["O", 0.7325, 0.2007, 0.8479], ["O", 0.7279, 0.2668, 0.7096], ["O", 0.1455, 0.3292, 0.6517], ["O", 0.1284, 0.875, 0.838], ["O", 0.4357, 0.0519, 0.8466], ["Ho", 0.5359, 0.2029, 0.6799], ["O", 0.86, 0.8207, 0.6984], ["Ho", 0.0117, 0.7213, 0.68], ["Ho", 0.0718, 0.22, 0.744], ["O", 0.1511, 0.3128, 0.9604], ["O", 0.7225, 0.7631, 0.9085], ["O", 0.0691, 0.4009, 0.7687]]}, "definitions": "The barrier for holes is the channel's valence edge less the insulator's, and that for electrons is the insulator's conduction edge less the channel's. By our own rule, the glass's valence edge passes over one filled level for every 20 anions, which in oxides usually puts it 0.2 to 0.7 eV under the highest, and with nitrogen can put it further. Its conduction edge passes over up to as many empty levels that are spread over fewer than ten atoms.", "run_times": ["r²SCAN and HSE06 on the channel's crystal in our DFT code (8 atoms): 8 s on 16 vCPUs (Intel Xeon).", "melt, quench and vibrations of the glass with PET-MAD, 6 runs (98 atoms): 1,692 to 2,451 s each on 4 vCPUs (AMD EPYC).", "r²SCAN relaxation of the glass in our DFT code, 6 runs (98 atoms): 206 to 515 s each on 16 vCPUs (Intel Xeon).", "levels of the glass in our DFT code, once with HSE06 and twice with dielectric-dependent PBE0, 6 runs (98 atoms): 301 to 1,038 s each on 16 vCPUs (AMD EPYC, Intel Xeon).", "melt and quench of the insulator on the channel with PET-MAD, 10 runs (270 atoms): 1,234 to 2,832 s each on 16 vCPUs (AMD EPYC).", "r²SCAN relaxation of the stack in our DFT code, 10 runs (366 atoms): 221 to 665 s each on 16 vCPUs (AMD EPYC, Intel Xeon)."]}